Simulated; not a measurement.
{"material": "amorphous Si₁O₁.₂₂N₀.₅₂ on monolayer MoSe₂", "family": "amorphous insulators on monolayer channels", "design": {"channel": "MoSe2", "host": "Si", "guest": "Si", "share": 0.4, "nitrogen": 0.3}, "what": "one periodic stack of amorphous Si₁O₁.₂₂N₀.₅₂ and monolayer MoSe₂, with two interfaces", "formula": "Mo12H8N28O66Se24Si52", "method": "A stack is periodic, with one perfect trigonal prismatic sheet of 12 formula units between the two faces of a film of the insulator. The film was melted and quenched alone by the learned potential PET-MAD, with every mass set to 25 u, and four hydrogens on each face, which extra anions balance (two H₂O in an oxide). Restraints kept it within 21 Å, the anions apart, and each hydrogen on an anion near its face. That potential, with D3's dispersion, laid the sheet on the film and set the stack's height. Then r²SCAN+rVV10 relaxed its atoms for up to about eight steps at Γ, and r²SCAN at one other k-point lined up the sheet and the film's middle by the potentials at their atoms. The insulator's edges are medians over 6 cells of the glass alone, which PET-MAD quenched and r²SCAN relaxed. They are from PBE0 with 1/ε∞ of exact exchange, in one snapshot of PET-MAD's zero-point and 300 K vibrations. The sheet is cut from the 2H crystal, as r²SCAN+rVV10 relaxes that. Its edges are the free sheet's in HSE06, each moved as spin–orbit coupling moves r²SCAN's. The code is our DFT code, but for the crystal, the spin–orbit shifts and the glass's ε∞, which are VASP's.", "check_against_measurements": {"summary": "This method failed its check, against 20 barriers for holes by photoemission on MoS₂ and WS₂ of one or more layers. A change of insulator was 1.31 eV off (root mean square), where 0.5 was allowed and predicting no change gives 1.28. The values were 1.0 eV off, and the worst, one each of TiO₂ and ZnO, 2.5 eV. Three changes of channel on silica were 0.95 eV off, against 0.57. Six conduction edges by internal photoemission were from 0.4 eV too low to 1.4 eV too high. These figures are from before hydrogen was tethered to the anions in the melt. The channel's gap, which the barrier for electrons subtracts, is unchecked, as are the density, the permittivity and the bonds.", "properties": {}}, "caveats": ["The barriers rest on the dipoles of the film's faces, which the potential and the assumed amount of hydrogen set, and the standard errors leave that out. The potential feels no long-range field, and nothing keeps a film unpolarised. So a stack's barriers are for the film's middle, between faces whose own can differ by 2 eV. An insulator that is grown on a sheet may meet it quite differently, and its screening of the sheet's gap isn't included.", "A stack has a gap if r²SCAN gives it over 0.3 eV at its one k-point. The others are averaged in, and the mean is unsound if they are the majority.", "By our own rule, a cell is partly crystallised if its cations' strongest Bragg peak is over half a perfect crystal's. Glassy ones have 0.15 to 0.4 of it, and some lie between.", "The hybrid's gaps of these glasses can miss those of real films by about 2 eV either way. Silica's is 9.9 eV against a measured 8.9 (Afanas'ev and Stesmans, 2000).", "The quick quench leaves defects in some films, such as molecules of water, or silicon with under four anions."], "this_stack": {"electron_barrier_ev": 3.387, "hole_barrier_ev": 1.391, "r2scan_gap_at_one_k_point_ev": 0.01}, "mean_of_all_stacks": {"electron_barrier_ev": 2.348, "hole_barrier_ev": 2.429, "percent_with_a_gap": 68.75}, "partly_crystallised": false, "strongest_bragg_peak_of_the_cations": 0.167, "closest_pair_across_without_hydrogen": {"atoms": "Se–Si", "angstrom": 2.55}, "hydrogens_on_no_anion": 0, "oxygens_with_two_or_more_hydrogens": 0, "silicons_with_under_four_anions": 7, "quench_ps": 13.8, "structure_from_learned_potential": {"lattice_angstrom": [[11.46, 0.0, 0.0], [-5.73, 9.924, 0.0], [0.0, 0.0, 28.261]], "sites_fractional": [["Mo", 0.1798, 0.6429, 0.0533], ["Se", 0.8476, 0.3113, 0.9936], ["Se", 0.8485, 0.3098, 0.1103], ["Mo", 0.3493, 0.9777, 0.0535], ["Se", 0.0146, 0.6439, 0.9944], ["Se", 0.0128, 0.6435, 0.1117], ["Mo", 0.1807, 0.1436, 0.0525], ["Se", 0.8462, 0.8074, 0.9939], ["Se", 0.8463, 0.8104, 0.1108], ["Mo", 0.348, 0.4775, 0.0525], ["Se", 0.0155, 0.1442, 0.9929], ["Se", 0.012, 0.142, 0.1098], ["Mo", 0.5158, 0.8092, 0.0527], ["Se", 0.1818, 0.4787, 0.9939], ["Se", 0.1801, 0.476, 0.111], ["Mo", 0.5155, 0.3098, 0.0528], ["Se", 0.1819, 0.9768, 0.9949], ["Se", 0.1804, 0.9773, 0.1115], ["Mo", 0.6799, 0.6424, 0.0524], ["Se", 0.3482, 0.3101, 0.9941], ["Se", 0.3479, 0.3102, 0.1106], ["Mo", 0.8473, 0.9756, 0.051], ["Se", 0.514, 0.643, 0.9936], ["Se", 0.5142, 0.6426, 0.1113], ["Mo", 0.6814, 0.1427, 0.0521], ["Se", 0.3481, 0.8089, 0.9962], ["Se", 0.3485, 0.8101, 0.1118], ["Mo", 0.8471, 0.4772, 0.0526], ["Se", 0.5136, 0.1423, 0.9939], ["Se", 0.5177, 0.1442, 0.1115], ["Mo", 0.0131, 0.8095, 0.0529], ["Se", 0.6803, 0.4758, 0.994], ["Se", 0.681, 0.4771, 0.1112], ["Mo", 0.0145, 0.3106, 0.0518], ["Se", 0.6799, 0.9758, 0.993], ["Se", 0.6835, 0.9758, 0.1093], ["O", 0.6261, 0.5406, 0.2527], ["Si", 0.7679, 0.9559, 0.5679], ["Si", 0.7054, 0.0538, 0.8502], ["Si", 0.9549, 0.4812, 0.7287], ["N", 0.0893, 0.9051, 0.3533], ["Si", 0.1536, 0.4542, 0.7788], ["Si", 0.8025, 0.5196, 0.8641], ["N", 0.1133, 0.3586, 0.5133], ["O", 0.4874, 0.242, 0.5636], ["O", 0.3364, 0.042, 0.3961], ["N", 0.3941, 0.8957, 0.8058], ["Si", 0.8818, 0.558, 0.4791], ["Si", 0.005, 0.439, 0.6313], ["O", 0.8648, 0.7342, 0.2624], ["N", 0.5126, 0.0568, 0.6311], ["Si", 0.8099, 0.77, 0.4992], ["Si", 0.9686, 0.1989, 0.3925], ["O", 0.7639, 0.3108, 0.2228], ["O", 0.3919, 0.5042, 0.2243], ["O", 0.2848, 0.1882, 0.7687], ["O", 0.3287, 0.536, 0.5751], ["O", 0.6488, 0.4057, 0.859], ["O", 0.3518, 0.3505, 0.5245], ["O", 0.8462, 0.9522, 0.2391], ["Si", 0.015, 0.007, 0.4524], ["O", 0.4848, 0.5835, 0.3136], ["N", 0.6593, 0.0306, 0.2122], ["O", 0.5643, 0.0322, 0.8755], ["O", 0.7612, 0.2509, 0.313], ["Si", 0.7697, 0.4775, 0.6608], ["N", 0.65, 0.9155, 0.6032], ["N", 0.6148, 0.7956, 0.3697], ["O", 0.1491, 0.7554, 0.2978], ["Si", 0.2869, 0.3036, 0.7332], ["O", 0.2363, 0.5713, 0.4514], ["N", 0.9127, 0.4736, 0.6713], ["N", 0.7091, 0.5136, 0.7045], ["N", 0.2294, 0.8112, 0.4894], ["Si", 0.4151, 0.1724, 0.2735], ["Si", 0.4243, 0.0761, 0.3487], ["Si", 0.9592, 0.799, 0.8571], ["Si", 0.0554, 0.6316, 0.8127], ["O", 0.0009, 0.3006, 0.6475], ["Si", 0.6269, 0.5175, 0.4502], ["O", 0.8773, 0.9132, 0.3259], ["Si", 0.6424, 0.1581, 0.2199], ["O", 0.8174, 0.493, 0.2884], ["O", 0.9985, 0.6195, 0.7586], ["Si", 0.9787, 0.0289, 0.8561], ["N", 0.923, 0.4927, 0.8427], ["N", 0.141, 0.5341, 0.3457], ["Si", 0.0337, 0.1945, 0.5361], ["Si", 0.1558, 0.9029, 0.3021], ["O", 0.6943, 0.2167, 0.5645], ["O", 0.5386, 0.3718, 0.4742], ["Si", 0.521, 0.8654, 0.3416], ["O", 0.6642, 0.641, 0.488], ["Si", 0.7051, 0.1097, 0.3388], ["O", 0.1561, 0.5611, 0.6277], ["N", 0.6729, 0.9624, 0.3042], ["O", 0.3548, 0.0917, 0.8437], ["O", 0.4002, 0.6876, 0.7531], ["O", 0.5968, 0.521, 0.7889], ["Si", 0.2033, 0.6953, 0.3406], ["Si", 0.1175, 0.2609, 0.6424], ["N", 0.1936, 0.6079, 0.8084], ["O", 0.0325, 0.1085, 0.4103], ["O", 0.5072, 0.1589, 0.2306], ["O", 0.7867, 0.4403, 0.5158], ["Si", 0.4053, 0.9816, 0.8543], ["O", 0.3826, 0.7831, 0.6089], ["O", 0.3068, 0.9036, 0.8993], ["Si", 0.6915, 0.9285, 0.2439], ["Si", 0.2768, 0.3538, 0.242], ["Si", 0.7645, 0.9317, 0.3508], ["Si", 0.3163, 0.626, 0.618], ["O", 0.1604, 0.2955, 0.2008], ["O", 0.0263, 0.2649, 0.3426], ["N", 0.1442, 0.2499, 0.5846], ["N", 0.8314, 0.6661, 0.8808], ["O", 0.8052, 0.848, 0.547], ["Si", 0.5221, 0.5989, 0.2568], ["O", 0.5302, 0.8604, 0.6862], ["Si", 0.2938, 0.1847, 0.8257], ["O", 0.0898, 0.4665, 0.729], ["O", 0.3713, 0.7662, 0.3274], ["Si", 0.8873, 0.3431, 0.8145], ["N", 0.9263, 0.7147, 0.505], ["Si", 0.0867, 0.4396, 0.466], ["O", 0.8438, 0.3556, 0.7609], ["O", 0.0538, 0.0948, 0.5013], ["Si", 0.4328, 0.2697, 0.5137], ["Si", 0.5444, 0.4617, 0.8409], ["Si", 0.319, 0.9761, 0.5147], ["O", 0.0799, 0.9527, 0.2623], ["O", 0.7746, 0.5363, 0.4365], ["O", 0.0747, 0.7697, 0.8358], ["O", 0.7297, 0.445, 0.6065], ["N", 0.9981, 0.3931, 0.2664], ["N", 0.8035, 0.0817, 0.3784], ["O", 0.9353, 0.4195, 0.5806], ["O", 0.8534, 0.053, 0.8697], ["Si", 0.0922, 0.8351, 0.4998], ["O", 0.2199, 0.3751, 0.2903], ["O", 0.1758, 0.9397, 0.5433], ["N", 0.1977, 0.7648, 0.396], ["O", 0.8776, 0.1088, 0.5532], ["O", 0.9905, 0.3116, 0.4316], ["O", 0.5031, 0.2308, 0.3238], ["Si", 0.7823, 0.3764, 0.5661], ["Si", 0.7585, 0.5942, 0.2867], ["N", 0.5417, 0.0246, 0.3578], ["O", 0.4575, 0.0071, 0.5384], ["O", 0.5965, 0.6702, 0.7172], ["O", 0.55, 0.5411, 0.4057], ["O", 0.5511, 0.5734, 0.8776], ["Si", 0.2518, 0.3916, 0.5494], ["Si", 0.1844, 0.6842, 0.4484], ["Si", 0.5333, 0.1277, 0.579], ["N", 0.0223, 0.5507, 0.4667], ["O", 0.7205, 0.629, 0.3383], ["Si", 0.4851, 0.7109, 0.7035], ["O", 0.3543, 0.1213, 0.4895], ["N", 0.578, 0.7593, 0.2349], ["Si", 0.1049, 0.4055, 0.3127], ["O", 0.3823, 0.6008, 0.6652], ["O", 0.0293, 0.3432, 0.8121], ["N", 0.1047, 0.9275, 0.4497], ["O", 0.2555, 0.4006, 0.7704], ["O", 0.4402, 0.4023, 0.7165], ["N", 0.1843, 0.24, 0.6879], ["O", 0.9301, 0.8963, 0.822], ["Si", 0.5216, 0.9163, 0.632], ["O", 0.8562, 0.886, 0.458], ["Si", 0.1789, 0.91, 0.399], ["O", 0.7742, 0.2163, 0.8418], ["N", 0.3242, 0.0175, 0.2979], ["N", 0.1368, 0.1575, 0.8479], ["Si", 0.5873, 0.5265, 0.7305], ["Si", 0.5886, 0.6333, 0.3585], ["Si", 0.3404, 0.745, 0.7909], ["O", 0.3953, 0.3358, 0.8447], ["Si", 0.9212, 0.8918, 0.2727], ["Si", 0.8439, 0.3723, 0.2736], ["N", 0.3519, 0.2569, 0.244], ["O", 0.0146, 0.9314, 0.8971], ["H", 0.0916, 0.2029, 0.2051], ["H", 0.023, 0.3834, 0.2328], ["H", 0.5081, 0.7515, 0.211], ["H", 0.3907, 0.2668, 0.2107], ["H", 0.6436, 0.6377, 0.8864], ["H", 0.1407, 0.2479, 0.8448], ["H", 0.0724, 0.9554, 0.9252], ["H", 0.3312, 0.8489, 0.9181]]}, "structure_after_r2scan": {"lattice_angstrom": [[11.46, 0.0, 0.0], [-5.73, 9.924, 0.0], [0.0, 0.0, 28.261]], "sites_fractional": [["Mo", 0.2549, 0.6477, 0.0584], ["Se", 0.921, 0.3139, 0.9998], ["Se", 0.9255, 0.315, 0.1178], ["Mo", 0.421, 0.9807, 0.0605], ["Se", 0.0877, 0.6479, 0.0001], ["Se", 0.0885, 0.6467, 0.118], ["Mo", 0.2562, 0.148, 0.0589], ["Se", 0.9216, 0.8109, 0.0003], ["Se", 0.9206, 0.8144, 0.1178], ["Mo", 0.4216, 0.4821, 0.0582], ["Se", 0.0899, 0.1473, 0.9991], ["Se", 0.0861, 0.1445, 0.1157], ["Mo", 0.5892, 0.815, 0.0588], ["Se", 0.2555, 0.4822, 0.9991], ["Se", 0.2542, 0.4811, 0.1166], ["Mo", 0.5892, 0.3174, 0.0596], ["Se", 0.2555, 0.9812, 0.0012], ["Se", 0.2536, 0.9814, 0.1189], ["Mo", 0.7548, 0.647, 0.0588], ["Se", 0.423, 0.3152, 0.9999], ["Se", 0.4208, 0.3169, 0.1177], ["Mo", 0.9209, 0.9788, 0.0573], ["Se", 0.5892, 0.6486, 0.9997], ["Se", 0.588, 0.6476, 0.1176], ["Mo", 0.7575, 0.1476, 0.0596], ["Se", 0.4221, 0.8163, 0.0007], ["Se", 0.4216, 0.8123, 0.1182], ["Mo", 0.9215, 0.4804, 0.059], ["Se", 0.5884, 0.1481, 0.0018], ["Se", 0.5919, 0.1519, 0.1181], ["Mo", 0.0884, 0.8141, 0.0596], ["Se", 0.7548, 0.4802, 1.0], ["Se", 0.7568, 0.4836, 0.1183], ["Mo", 0.089, 0.3145, 0.0578], ["Se", 0.7544, 0.9814, 0.9994], ["Se", 0.7577, 0.9796, 0.1173], ["O", 0.6081, 0.5381, 0.2488], ["Si", 0.7504, 0.9552, 0.5652], ["Si", 0.6916, 0.0575, 0.8484], ["Si", 0.9388, 0.4838, 0.7293], ["N", 0.072, 0.9003, 0.3496], ["Si", 0.1382, 0.4563, 0.7786], ["Si", 0.7875, 0.5232, 0.8647], ["N", 0.0967, 0.3581, 0.5115], ["O", 0.4676, 0.2384, 0.5622], ["O", 0.3171, 0.0436, 0.3915], ["N", 0.3787, 0.8983, 0.8048], ["Si", 0.8632, 0.5557, 0.478], ["Si", 0.9875, 0.4381, 0.6315], ["O", 0.8473, 0.7304, 0.2599], ["N", 0.4951, 0.0555, 0.63], ["Si", 0.7917, 0.7687, 0.4968], ["Si", 0.9483, 0.196, 0.3903], ["O", 0.7471, 0.2992, 0.2181], ["O", 0.3716, 0.4993, 0.2224], ["O", 0.2686, 0.1898, 0.7686], ["O", 0.3107, 0.534, 0.5745], ["O", 0.634, 0.4086, 0.8602], ["O", 0.3343, 0.3486, 0.524], ["O", 0.8256, 0.946, 0.2359], ["Si", 0.9972, 0.007, 0.4503], ["O", 0.4655, 0.5741, 0.3113], ["N", 0.6341, 0.0191, 0.2076], ["O", 0.55, 0.0319, 0.8743], ["O", 0.7436, 0.2501, 0.3108], ["Si", 0.7519, 0.4766, 0.6612], ["N", 0.633, 0.9187, 0.6005], ["N", 0.5969, 0.7912, 0.3653], ["O", 0.1298, 0.7516, 0.2948], ["Si", 0.2714, 0.3056, 0.733], ["O", 0.2178, 0.5701, 0.4489], ["N", 0.8966, 0.4752, 0.6716], ["N", 0.6957, 0.5174, 0.705], ["N", 0.2118, 0.8111, 0.4864], ["Si", 0.4, 0.1695, 0.2687], ["Si", 0.4073, 0.0743, 0.3446], ["Si", 0.944, 0.8011, 0.8573], ["Si", 0.0408, 0.6348, 0.8136], ["O", 0.9827, 0.2994, 0.6475], ["Si", 0.6091, 0.5153, 0.4482], ["O", 0.861, 0.9121, 0.3229], ["Si", 0.6195, 0.1512, 0.2076], ["O", 0.7963, 0.486, 0.2825], ["O", 0.9824, 0.6218, 0.7597], ["Si", 0.961, 0.0301, 0.8554], ["N", 0.9089, 0.4962, 0.8439], ["N", 0.1211, 0.5323, 0.3446], ["Si", 0.0165, 0.1937, 0.5341], ["Si", 0.1397, 0.9004, 0.2977], ["O", 0.6758, 0.215, 0.5637], ["O", 0.5205, 0.3703, 0.4729], ["Si", 0.5031, 0.8626, 0.3383], ["O", 0.6461, 0.6398, 0.4854], ["Si", 0.6863, 0.108, 0.3357], ["O", 0.1392, 0.5594, 0.6279], ["N", 0.6558, 0.9626, 0.3012], ["O", 0.3314, 0.0853, 0.8448], ["O", 0.3823, 0.6908, 0.7513], ["O", 0.5808, 0.5202, 0.7892], ["Si", 0.1858, 0.6937, 0.3381], ["Si", 0.0997, 0.2602, 0.6418], ["N", 0.1789, 0.6106, 0.8084], ["O", 0.0136, 0.1062, 0.4077], ["O", 0.4893, 0.1579, 0.2248], ["O", 0.7695, 0.4412, 0.5161], ["Si", 0.3908, 0.9806, 0.8544], ["O", 0.365, 0.7813, 0.6081], ["O", 0.2988, 0.8969, 0.9003], ["Si", 0.6712, 0.9242, 0.241], ["Si", 0.2574, 0.3516, 0.2424], ["Si", 0.7466, 0.9299, 0.3473], ["Si", 0.2987, 0.6237, 0.6175], ["O", 0.1346, 0.2944, 0.2034], ["O", 0.0076, 0.2628, 0.3407], ["N", 0.1242, 0.2494, 0.5835], ["N", 0.817, 0.6696, 0.8818], ["O", 0.7847, 0.845, 0.5449], ["Si", 0.5028, 0.5942, 0.2546], ["O", 0.5167, 0.8602, 0.6842], ["Si", 0.2765, 0.1831, 0.8255], ["O", 0.0734, 0.4683, 0.729], ["O", 0.3525, 0.7633, 0.3242], ["Si", 0.8726, 0.3467, 0.8152], ["N", 0.9086, 0.7142, 0.5026], ["Si", 0.0688, 0.4377, 0.4638], ["O", 0.8277, 0.3587, 0.7617], ["O", 0.0373, 0.0941, 0.4993], ["Si", 0.4146, 0.2679, 0.5121], ["Si", 0.5275, 0.4608, 0.8412], ["Si", 0.3009, 0.974, 0.5124], ["O", 0.0612, 0.949, 0.2591], ["O", 0.7562, 0.532, 0.4352], ["O", 0.0616, 0.7739, 0.8368], ["O", 0.7098, 0.4397, 0.6071], ["N", 0.9803, 0.3908, 0.2641], ["N", 0.7845, 0.0792, 0.3756], ["O", 0.9173, 0.4183, 0.5808], ["O", 0.8357, 0.0523, 0.8693], ["Si", 0.0743, 0.835, 0.4969], ["O", 0.2058, 0.3787, 0.2908], ["O", 0.1575, 0.9382, 0.5407], ["N", 0.1794, 0.7637, 0.3934], ["O", 0.8595, 0.1075, 0.5504], ["O", 0.9722, 0.3089, 0.4298], ["O", 0.486, 0.2278, 0.3194], ["Si", 0.7647, 0.3752, 0.566], ["Si", 0.7394, 0.5887, 0.283], ["N", 0.5222, 0.0211, 0.3545], ["O", 0.4376, 0.0035, 0.5376], ["O", 0.5798, 0.671, 0.718], ["O", 0.5334, 0.5371, 0.4031], ["O", 0.5312, 0.5728, 0.877], ["Si", 0.2337, 0.3903, 0.5482], ["Si", 0.1652, 0.6821, 0.446], ["Si", 0.5145, 0.1257, 0.5771], ["N", 0.0037, 0.5486, 0.4649], ["O", 0.7027, 0.6233, 0.335], ["Si", 0.4691, 0.7108, 0.7025], ["O", 0.3386, 0.1199, 0.4874], ["N", 0.5562, 0.7545, 0.2341], ["Si", 0.0854, 0.4034, 0.311], ["O", 0.367, 0.6005, 0.6644], ["O", 0.0142, 0.3461, 0.8122], ["N", 0.0866, 0.927, 0.4465], ["O", 0.2409, 0.4033, 0.7705], ["O", 0.425, 0.4038, 0.7168], ["N", 0.1691, 0.2433, 0.6874], ["O", 0.9124, 0.8961, 0.8222], ["Si", 0.5042, 0.9139, 0.6303], ["O", 0.8384, 0.8858, 0.4561], ["Si", 0.1627, 0.9096, 0.3964], ["O", 0.7614, 0.221, 0.8432], ["N", 0.307, 0.0147, 0.2937], ["N", 0.1195, 0.1578, 0.8475], ["Si", 0.5716, 0.5274, 0.7309], ["Si", 0.5713, 0.6287, 0.3555], ["Si", 0.3241, 0.7475, 0.7898], ["O", 0.3794, 0.3332, 0.8452], ["Si", 0.902, 0.8878, 0.2695], ["Si", 0.8224, 0.3636, 0.269], ["N", 0.3297, 0.252, 0.242], ["O", 0.0006, 0.935, 0.8977], ["H", 0.0647, 0.2025, 0.2089], ["H", 0.0064, 0.3752, 0.2315], ["H", 0.4778, 0.749, 0.2152], ["H", 0.3634, 0.2615, 0.2079], ["H", 0.6229, 0.6411, 0.8847], ["H", 0.1259, 0.2495, 0.8459], ["H", 0.0814, 0.9744, 0.9169], ["H", 0.3418, 0.8627, 0.9209]]}, "definitions": "The barrier for holes is the channel's valence edge less the insulator's, and that for electrons is the insulator's conduction edge less the channel's. By our own rule, the glass's valence edge passes over one filled level for every 20 anions, which in oxides usually puts it 0.2 to 0.7 eV under the highest, and with nitrogen can put it further. Its conduction edge passes over up to as many empty levels that are spread over fewer than ten atoms.", "run_times": ["r²SCAN and HSE06 on the channel in our DFT code, 2 runs (3 to 12 atoms): 10 to 58 s each on 16 vCPUs (AMD EPYC).", "melt, quench and vibrations of the glass with PET-MAD, 6 runs (118 atoms): 2,823 to 2,901 s each on 4 vCPUs (AMD EPYC).", "r²SCAN relaxation of the glass in our DFT code, 6 runs (118 atoms): 81 to 374 s each on 16 vCPUs (AMD EPYC, Intel Xeon).", "levels of the glass in our DFT code, once with HSE06 and twice with dielectric-dependent PBE0, 6 runs (118 atoms): 159 to 203 s each on 16 vCPUs (AMD EPYC).", "melt and quench of the film with PET-MAD, 16 runs (154 atoms): 1,053 to 3,859 s each on 4 vCPUs (AMD EPYC, Intel Xeon).", "relaxation of the sheet on the film with PET-MAD and D3, 16 runs (190 atoms): 431 to 784 s each on 4 vCPUs (AMD EPYC, Intel Xeon).", "r²SCAN+rVV10 relaxation of the stack in our DFT code, 16 runs (190 atoms): 70 to 214 s each on 16 vCPUs (AMD EPYC, Intel Xeon)."]}